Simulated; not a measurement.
{"material": "amorphous HfO₂ on 4H-SiC", "family": "amorphous insulators on GaN and silicon carbide", "design": {"channel": "4H-SiC", "host": "Hf", "guest": null, "share": 0.3, "nitrogen": 0}, "what": "one cell of amorphous HfO₂", "formula": "Hf33O66", "method": "Quenched from the melt with the learned potential PET-MAD, which also gave the vibrations, and relaxed with its cell in r²SCAN (our DFT code). The gap with vibrations is from one snapshot, so its difference from the gap at rest is noisy. A gap is at Γ. It passes over one filled level for every 20 anions, and up to as many empty ones that are spread over fewer than ten atoms. The optical permittivity is from r²SCAN in VASP.", "check_against_measurements": {"summary": "Barriers for holes were compared with 18 photoemission values from three groups, mostly of simple oxides on GaN. A change of insulator within one group's values was 0.63 eV off, against 1.03 eV for predicting no change, but among the metal oxides alone it was hardly better than predicting no change. Barriers for electrons failed the same check (1.6 eV off, no better than no change), and oxynitrides, the interface's own dipole and the other properties are unchecked.", "properties": {"barrier for holes": {"bar": "missed, with an error in a change of 0.63 eV, where 0.5 was allowed and predicting no change gives 1.03", "least_change_taken_as_resolved": "0.65 eV"}}, "failed": {"barrier for electrons": "an error in a change of 1.63 eV, against a bar of 0.50 and 1.60 for predicting no change"}}, "caveats": ["The hybrid's gaps of these glasses can miss those of real films by about 2 eV either way. Silica's is 9.9 eV against a measured 8.9 (Afanas'ev and Stesmans, 2000), and MgO's barriers on GaN are 2.3 eV for holes and 0.1 for electrons, against a measured 1.2 and 2.8 (Supardan and colleagues, 2019)."], "caution": "Some of these results are doubtful; see the notes after them.", "quench_ps": 13.8, "partly_crystallised": false, "density_g_cm3": 8.29, "optical_permittivity_zz": 3.88, "gap_ev": {"r2scan": 4.754, "hse06": 5.865, "dielectric_dependent_pbe0": 6.709, "dielectric_dependent_pbe0_with_vibrations": 6.367}, "cations": {"Hf": {"anions_around": 6.03, "median_bond_angstrom": 2.088}}, "largest_force_left_ev_angstrom": 0.06, "structure_from_learned_potential": {"lattice_angstrom": [[11.2, 0.0, 0.0], [0.0, 11.2, 0.0], [0.0, 0.0, 11.2]], "sites_fractional": [["Hf", 0.0696, 0.4373, 0.6331], ["O", 0.8294, 0.9159, 0.1631], ["O", 0.6435, 0.4606, 0.9691], ["O", 0.097, 0.2669, 0.6934], ["Hf", 0.6825, 0.6023, 0.0809], ["Hf", 0.5167, 0.8401, 0.0253], ["Hf", 0.3138, 0.327, 0.081], ["Hf", 0.2763, 0.2675, 0.7515], ["O", 0.5073, 0.668, 0.0986], ["O", 0.233, 0.4468, 0.7321], ["O", 0.1155, 0.3618, 0.4731], ["Hf", 0.4665, 0.182, 0.5471], ["O", 0.989, 0.8183, 0.7731], ["O", 0.4513, 0.5466, 0.8339], ["O", 0.2708, 0.679, 0.7842], ["Hf", 0.8284, 0.1937, 0.3273], ["Hf", 0.4378, 0.9693, 0.7993], ["O", 0.46, 0.2794, 0.4085], ["Hf", 0.6972, 0.0842, 0.8632], ["O", 0.5142, 0.8015, 0.8344], ["O", 0.8273, 0.1543, 0.7402], ["O", 0.4741, 0.3208, 0.1502], ["O", 0.0937, 0.6237, 0.5933], ["O", 0.4759, 0.0118, 0.4839], ["O", 0.7957, 0.6731, 0.7596], ["Hf", 0.5603, 0.6529, 0.4478], ["O", 0.855, 0.6088, 0.0042], ["O", 0.4048, 0.688, 0.5391], ["Hf", 0.0011, 0.4792, 0.9783], ["Hf", 0.1114, 0.697, 0.4176], ["Hf", 0.0834, 0.7216, 0.1214], ["O", 0.9261, 0.357, 0.2901], ["O", 0.7371, 0.5893, 0.4742], ["O", 0.1593, 0.3881, 0.9615], ["Hf", 0.3685, 0.6333, 0.2165], ["Hf", 0.7084, 0.8642, 0.2721], ["O", 0.6909, 0.2262, 0.2163], ["Hf", 0.6698, 0.9836, 0.5364], ["O", 0.2169, 0.5799, 0.3321], ["O", 0.259, 0.1498, 0.075], ["Hf", 0.7526, 0.5501, 0.6499], ["O", 0.373, 0.3407, 0.9052], ["O", 0.2045, 0.8406, 0.4589], ["O", 0.5607, 0.9992, 0.941], ["O", 0.1059, 0.9855, 0.1159], ["Hf", 0.5448, 0.3883, 0.8293], ["Hf", 0.4394, 0.6913, 0.7196], ["O", 0.2561, 0.7464, 0.1451], ["O", 0.7513, 0.0198, 0.3755], ["O", 0.3794, 0.8724, 0.6619], ["O", 0.0039, 0.5228, 0.793], ["O", 0.0659, 0.0246, 0.6174], ["Hf", 0.7259, 0.3045, 0.051], ["O", 0.713, 0.4517, 0.1877], ["O", 0.6564, 0.1721, 0.5384], ["Hf", 0.2088, 0.019, 0.966], ["Hf", 0.8149, 0.5059, 0.3352], ["O", 0.5699, 0.9047, 0.1797], ["O", 0.0451, 0.0413, 0.8923], ["O", 0.3445, 0.9035, 0.9588], ["O", 0.2869, 0.178, 0.5894], ["O", 0.3217, 0.5103, 0.0818], ["O", 0.1658, 0.1006, 0.3761], ["O", 0.0455, 0.5408, 0.1484], ["O", 0.9165, 0.1943, 0.4924], ["O", 0.1268, 0.6317, 0.947], ["Hf", 0.3733, 0.858, 0.4773], ["O", 0.8214, 0.9478, 0.8885], ["Hf", 0.7926, 0.268, 0.6061], ["Hf", 0.1092, 0.168, 0.5303], ["O", 0.8886, 0.4265, 0.604], ["Hf", 0.9239, 0.0043, 0.05], ["O", 0.4532, 0.2917, 0.6958], ["Hf", 0.9442, 0.9934, 0.7347], ["O", 0.0307, 0.769, 0.2811], ["O", 0.6338, 0.8223, 0.4529], ["O", 0.977, 0.5631, 0.3899], ["Hf", 0.1287, 0.1364, 0.2153], ["O", 0.5097, 0.5255, 0.327], ["O", 0.9499, 0.1336, 0.2045], ["Hf", 0.8408, 0.7632, 0.9041], ["O", 0.6219, 0.2434, 0.9077], ["O", 0.8855, 0.3543, 0.0084], ["O", 0.8047, 0.9395, 0.6339], ["O", 0.6837, 0.3908, 0.7062], ["O", 0.7309, 0.3544, 0.4108], ["O", 0.7941, 0.1336, 0.0106], ["O", 0.5809, 0.6061, 0.6319], ["Hf", 0.087, 0.4384, 0.3063], ["O", 0.5759, 0.0434, 0.7096], ["O", 0.9815, 0.8211, 0.0111], ["Hf", 0.0934, 0.6801, 0.7651], ["O", 0.3031, 0.099, 0.8272], ["O", 0.7313, 0.6753, 0.2513], ["Hf", 0.5694, 0.3526, 0.2952], ["O", 0.6858, 0.7674, 0.9962], ["O", 0.437, 0.7551, 0.3356], ["Hf", 0.2787, 0.5235, 0.8991], ["O", 0.1838, 0.3139, 0.2152]]}, "structure_after_r2scan": {"lattice_angstrom": [[10.92, 0.136, -0.146], [0.136, 11.355, 0.031], [-0.146, 0.031, 11.226]], "sites_fractional": [["Hf", 0.0731, 0.4357, 0.6262], ["O", 0.8273, 0.92, 0.1629], ["O", 0.6445, 0.4645, 0.968], ["O", 0.0982, 0.2677, 0.691], ["Hf", 0.6858, 0.6022, 0.08], ["Hf", 0.5152, 0.8414, 0.024], ["Hf", 0.3155, 0.326, 0.0774], ["Hf", 0.2805, 0.2679, 0.754], ["O", 0.5066, 0.6699, 0.0968], ["O", 0.235, 0.4456, 0.73], ["O", 0.1251, 0.3562, 0.4717], ["Hf", 0.4674, 0.1803, 0.5485], ["O", 0.0004, 0.8314, 0.7826], ["O", 0.4486, 0.5504, 0.8305], ["O", 0.2567, 0.6773, 0.7791], ["Hf", 0.8329, 0.19, 0.3299], ["Hf", 0.4324, 0.9699, 0.7945], ["O", 0.4549, 0.2775, 0.4077], ["Hf", 0.6917, 0.09, 0.8625], ["O", 0.5081, 0.8028, 0.832], ["O", 0.8237, 0.1578, 0.7423], ["O", 0.4833, 0.3244, 0.1451], ["O", 0.0856, 0.6228, 0.5904], ["O", 0.4744, 0.0116, 0.4816], ["O", 0.836, 0.6767, 0.7544], ["Hf", 0.5604, 0.6564, 0.4514], ["O", 0.8597, 0.6129, 0.0025], ["O", 0.4008, 0.691, 0.5379], ["Hf", 0.9958, 0.4712, 0.9725], ["Hf", 0.1104, 0.6912, 0.4151], ["Hf", 0.0738, 0.7077, 0.1187], ["O", 0.9276, 0.3528, 0.2959], ["O", 0.739, 0.5873, 0.4787], ["O", 0.161, 0.3839, 0.9581], ["Hf", 0.3695, 0.6312, 0.2145], ["Hf", 0.7136, 0.8598, 0.2726], ["O", 0.6909, 0.2276, 0.2224], ["Hf", 0.6713, 0.9826, 0.5293], ["O", 0.2206, 0.5756, 0.3318], ["O", 0.2677, 0.1495, 0.0789], ["Hf", 0.7642, 0.5541, 0.6543], ["O", 0.3777, 0.3447, 0.9039], ["O", 0.1966, 0.839, 0.4489], ["O", 0.5592, 0.9973, 0.9367], ["O", 0.1108, 0.9907, 0.1195], ["Hf", 0.5468, 0.3946, 0.8254], ["Hf", 0.4303, 0.6948, 0.7188], ["O", 0.2481, 0.7403, 0.1427], ["O", 0.7575, 0.0155, 0.3758], ["O", 0.3716, 0.8744, 0.6564], ["O", 0.9985, 0.5062, 0.7874], ["O", 0.0707, 0.0263, 0.6237], ["Hf", 0.7171, 0.3046, 0.0559], ["O", 0.7106, 0.4527, 0.19], ["O", 0.6592, 0.1696, 0.5365], ["Hf", 0.2095, 0.0227, 0.9705], ["Hf", 0.814, 0.5004, 0.3402], ["O", 0.5683, 0.9011, 0.1809], ["O", 0.0401, 0.0494, 0.8991], ["O", 0.3408, 0.9013, 0.957], ["O", 0.2909, 0.1695, 0.5988], ["O", 0.3219, 0.5086, 0.0809], ["O", 0.1756, 0.099, 0.3808], ["O", 0.0459, 0.5281, 0.1452], ["O", 0.9188, 0.1941, 0.4968], ["O", 0.1147, 0.6252, 0.9415], ["Hf", 0.3675, 0.8608, 0.4731], ["O", 0.8175, 0.9526, 0.8896], ["Hf", 0.7909, 0.2712, 0.6055], ["Hf", 0.1121, 0.1647, 0.5332], ["O", 0.8886, 0.4254, 0.5922], ["Hf", 0.9237, 0.0089, 0.0546], ["O", 0.4562, 0.2972, 0.6918], ["Hf", 0.9463, 0.9995, 0.739], ["O", 0.0206, 0.7562, 0.2768], ["O", 0.6385, 0.8209, 0.4512], ["O", 0.9799, 0.5569, 0.388], ["Hf", 0.1384, 0.1361, 0.219], ["O", 0.5103, 0.5265, 0.3324], ["O", 0.954, 0.1349, 0.208], ["Hf", 0.8421, 0.772, 0.9055], ["O", 0.6163, 0.2481, 0.9074], ["O", 0.879, 0.353, 0.0115], ["O", 0.8036, 0.9416, 0.6387], ["O", 0.69, 0.3989, 0.7076], ["O", 0.7275, 0.3526, 0.4157], ["O", 0.7885, 0.1361, 0.0144], ["O", 0.5904, 0.6217, 0.6412], ["Hf", 0.0925, 0.4338, 0.3052], ["O", 0.5645, 0.0532, 0.7076], ["O", 0.9794, 0.825, 0.0163], ["Hf", 0.072, 0.6754, 0.7613], ["O", 0.3023, 0.1028, 0.8341], ["O", 0.7356, 0.6735, 0.2503], ["Hf", 0.5663, 0.3535, 0.3012], ["O", 0.6845, 0.7663, 0.9926], ["O", 0.4348, 0.7543, 0.3351], ["Hf", 0.2756, 0.5244, 0.8961], ["O", 0.1894, 0.3107, 0.2146]]}, "notes_on_the_results": {"known_limit": "Against 12 measured cases on GaN and SiC, ten of this method's conduction edges were within about 0.8 eV, as often high as low. MgO's was about 3 eV too low, and that of an oxide of Al and Ti 1.5 eV too high. So a change in the barrier for electrons between insulators was no better than predicting none. "}, "run_times": ["r²SCAN and HSE06 on the channel's crystal in our DFT code (8 atoms): 8 s on 16 vCPUs (Intel Xeon).", "melt, quench and vibrations of the glass with PET-MAD, 6 runs (99 atoms): 858 to 1,550 s each on 4 vCPUs (AMD EPYC, Intel Xeon).", "r²SCAN relaxation of the glass in our DFT code, 6 runs (99 atoms): 121 to 575 s each on 16 vCPUs (AMD EPYC, Intel Xeon).", "levels of the glass in our DFT code, once with HSE06 and twice with dielectric-dependent PBE0, 6 runs (99 atoms): 457 to 883 s each on 16 vCPUs (AMD EPYC, Intel Xeon).", "melt and quench of the insulator on the channel with PET-MAD, 10 runs (273 atoms): 792 to 1,488 s each on 16 vCPUs (AMD EPYC, Intel Xeon).", "r²SCAN relaxation of the stack in our DFT code, 10 runs (369 atoms): 219 to 499 s each on 16 vCPUs (AMD EPYC)."]}